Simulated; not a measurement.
{"formula": "EuAuAs", "space_group": "P6_3/mmc", "property": "Mössbauer parameters", "of": {"nucleus": "151Eu"}, "method": {"name": "r²SCAN", "program": "dft", "known_error": "In our tests its isomer shifts missed 26 measured ones by 1.3 mm/s on average, of a range of 14."}, "notes": ["The parameters are for atoms at rest. Velocities are for the γ ray of 21.54 keV. The coupling is eQVzz, for the ground level's tabulated quadrupole moment Q of +903 mb (Stone, IAEA, INDC(NDS)-0833, 2021).", "The isomer shift is against EuF₃, from the density at the nucleus by a straight line that is fitted to the measured shifts of 26 sites. It spreads the shifts of Eu(II) about half as widely again as they are measured. For Eu(III) it has held only in oxides and a fluoride. Beside Cl and Br, r²SCAN left that ion partly divalent, and its shift 4 mm/s too low. We haven't compared this nucleus's calculated couplings with measured ones.", "Spin–orbit coupling is left out, which can move the gradients at and beside Eu and Au. In our tests it moved some heavy elements' by next to nothing, and Bi's in Bi₂Se₃ by over half.", "The gradients are those of the magnetic state, whose order, uneven filling of the orbitals or slight distortion can give a site a gradient or an asymmetry that the structure's symmetry forbids.", "In a metal, Eu that is really trivalent or of intermediate valence can come out too nearly divalent, with a shift that is several mm/s too low.", "The remaining notes are on the crystal's structure and ground state.", "r²SCAN puts Eu's filled 4f levels too high, which narrows the gap of a compound of divalent Eu or closes it, and its volume can be 5% too small.", "r²SCAN can choose the wrong magnetic order in a metal."], "values": {"sites": {"Eu": {"isomer_shift_mm_per_s": -11.4, "quadrupole_coupling_mm_per_s": -0.46, "Vzz_1e21_V_per_m2": -0.37, "asymmetry": 0, "Vzz_axis": "along c"}}}, "structure": {"cell": {"a": 4.46, "c": 8.241}, "sites": [["Eu", "2a", 0, 0, 0], ["Au", "2c", "1/3", "2/3", 0.25], ["As", "2d", "1/3", "2/3", 0.75]], "relaxed_in": "r²SCAN", "starting_structure": "a calculated one from the Materials Project"}, "ground_state": {"method": "r²SCAN", "program": "dft", "energy_above_hull_meV_per_atom": 0, "magnetic_order": "ferromagnetic"}, "notes_on_the_results": {"notes": ["No hyperfine field is given, since in our tests at Eu and Gd its contact part was 3 to 8 times the whole measured field.", "The remaining notes are on the crystal's structure and ground state.", "Spin–orbit coupling takes the ground state's density of states at the Fermi level from 0.14 to 0.26 per eV per atom."]}, "run_times": {"this_property": ["r²SCAN single point with electric field gradients, 2 runs (6 atoms, spin-polarised): 30 s (1,568 k-points) and 56 s (3,240 k-points) on 16 vCPUs (AMD EPYC)."]}}